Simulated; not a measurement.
{"formula": "Hf2NbRu5B2", "space_group": "P4/mbm", "property": "electric field gradients and quadrupole couplings", "method": {"name": "r²SCAN", "program": "dft", "known_error": "In our tests on 74 crystals, 83 quadrupole couplings of various elements lay typically 10% from the measured ones, and within 25% four times in five, though small ones can be far off."}, "notes": ["The gradients are for atoms at rest. Vzz is the tensor's principal value of largest size. A coupling is the size of eQVzz/h, for the isotope's tabulated quadrupole moment Q (Stone, IAEA, INDC(NDS)-0833, 2021). A site's number counts its element's sites in the structure's order.", "Spin–orbit coupling is left out, which can move the gradients at and beside Hf. In our tests it moved some heavy elements' by next to nothing, and Bi's in Bi₂Se₃ by over half."], "caution": "Some of these results are doubtful; see the notes after them.", "structure": {"cell": {"a": 9.407, "c": 3.087}, "sites": [["Hf", "4g", 0.1756, 0.6756, 0], ["Nb", "2a", 0, 0, 0], ["Ru", "2c", 0, 0.5, 0.5], ["Ru", "8j", 0.0706, 0.2178, 0.5], ["B", "4g", 0.3788, 0.8788, 0]], "relaxed_in": "r²SCAN", "starting_structure": "a calculated one from the Alexandria database"}, "values": {"sites": {"Hf": {"Vzz_1e21_V_per_m2": 5.91, "asymmetry": 0.89, "isotope": "177Hf", "quadrupole_coupling_size_MHz": 482, "highest_NQR_line_MHz": 94.4}, "Nb": {"Vzz_1e21_V_per_m2": -0.89, "asymmetry": 0.0, "isotope": "93Nb", "quadrupole_coupling_size_MHz": 6.91, "highest_NQR_line_MHz": 1.15}, "Ru1": {"Vzz_1e21_V_per_m2": 7.8, "asymmetry": 0.84, "isotope": "101Ru", "quadrupole_coupling_size_MHz": 86.7, "highest_NQR_line_MHz": 23.5}, "Ru2": {"Vzz_1e21_V_per_m2": 3.07, "asymmetry": 0.98, "isotope": "101Ru", "quadrupole_coupling_size_MHz": 34.1, "highest_NQR_line_MHz": 9.05}, "B": {"Vzz_1e21_V_per_m2": 0.04, "asymmetry": 0.78, "Vzz_axis": "at right angles to c", "isotope": "11B", "quadrupole_coupling_size_MHz": 0.041, "highest_NQR_line_MHz": 0.022}}}, "ground_state": {"method": "r²SCAN", "program": "dft", "energy_above_hull_meV_per_atom": 0, "magnetic_order": "none"}, "notes_on_the_results": {"notes": ["By Löwdin's projections, B's p orbital along the axis of Vzz holds 0.88 electrons, and the two across it 0.86 each on average. These counts move charge from anions to cations, so they compare only between sites with like neighbours, and to about 0.03 electron. In our tests an imbalance of under 0.2 electron followed the gradient poorly.", "At Hf, Nb, Ru1 and Ru2, a coarser mesh of k-points may change the gradient by up to a quarter, or by 0.04 × 10²¹ V/m² where it is small.", "Where the asymmetry is near 1, Vzz's sign and axis say little."]}, "run_times": {"this_property": ["r²SCAN single point with electric field gradients, 2 runs (20 atoms): 14 s (700 k-points) and 15 s (324 k-points) on 16 vCPUs (AMD EPYC).", "r²SCAN single point (20 atoms, 324 k-points): 18 s on 16 vCPUs (AMD EPYC).", "Together these used 13 vCPU-minutes."]}}